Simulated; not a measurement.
{"formula": "Tl4Br3Cl", "space_group": "P2/c", "property": "electric field gradients and quadrupole couplings", "method": {"name": "r²SCAN+rVV10", "program": "dft", "known_error": "In our tests on 74 crystals, 83 quadrupole couplings of various elements lay typically 10% from the measured ones, and within 25% four times in five, though small ones can be far off."}, "notes": ["The gradients are for atoms at rest. Vzz is the tensor's principal value of largest size. A coupling is the size of eQVzz/h, for the isotope's tabulated quadrupole moment Q (Stone, IAEA, INDC(NDS)-0833, 2021). A site's number counts its element's sites in the structure's order.", "Spin–orbit coupling is left out, which can move the gradients at and beside Tl. In our tests it moved some heavy elements' by next to nothing, and Bi's in Bi₂Se₃ by over half.", "We haven't compared a gradient at Tl1 and Tl2 with measurement, so the known error doesn't cover it.", "The remaining notes are on the crystal's structure and ground state.", "Without spin–orbit coupling, the gap in r²SCAN+rVV10 of a halide of Tl or Pb is typically about 10% too narrow.", "With spin–orbit coupling a gap in r²SCAN+rVV10 is usually too narrow, so it needn't be nearer the real one than the gap without."], "caution": "Some of these results are doubtful; see the notes after them.", "values": {"sites": {"Tl1": {"Vzz_1e21_V_per_m2": 3.11, "asymmetry": 0.14}, "Tl2": {"Vzz_1e21_V_per_m2": -3.08, "asymmetry": 0.12}, "Br1": {"Vzz_1e21_V_per_m2": 0.57, "asymmetry": 0.5, "isotope": "79Br", "quadrupole_coupling_size_MHz": 4.24, "highest_NQR_line_MHz": 2.21}, "Br2": {"Vzz_1e21_V_per_m2": 0.82, "asymmetry": 0.14, "isotope": "79Br", "quadrupole_coupling_size_MHz": 6.1, "highest_NQR_line_MHz": 3.06}, "Br3": {"Vzz_1e21_V_per_m2": -0.76, "asymmetry": 0.87, "isotope": "79Br", "quadrupole_coupling_size_MHz": 5.64, "highest_NQR_line_MHz": 3.15}, "Cl": {"Vzz_1e21_V_per_m2": 0.23, "asymmetry": 0.16, "Vzz_axis": "at 27° to its shortest bond (to Tl)", "isotope": "35Cl", "quadrupole_coupling_size_MHz": 0.455, "highest_NQR_line_MHz": 0.229}}}, "structure": {"cell": {"a": 8.01, "b": 9.255, "c": 8.015, "beta": 109.46}, "sites": [["Tl", "4g", 0.2538, 0.1333, 0.0065], ["Tl", "4g", 0.2594, 0.3768, 0.4978], ["Br", "2e", 0, 0.1198, 0.25], ["Br", "2e", 0, 0.6218, 0.25], ["Br", "2f", 0.5, 0.8775, 0.25], ["Cl", "2f", 0.5, 0.3815, 0.25]], "relaxed_in": "r²SCAN+rVV10", "starting_structure": "a calculated one from the Alexandria database"}, "ground_state": {"method": "r²SCAN+rVV10", "program": "dft", "energy_above_hull_meV_per_atom": 37, "magnetic_order": "none"}, "notes_on_the_results": {"notes": ["By Löwdin's projections, Cl's p orbital along the axis of Vzz holds 1.81 electrons, and the two across it 1.82 each on average. These counts move charge from anions to cations, so they compare only between sites with like neighbours, and to about 0.03 electron. In our tests an imbalance of under 0.2 electron followed the gradient poorly.", "Where the asymmetry is near 1, Vzz's sign and axis say little.", "The remaining notes are on the crystal's structure and ground state.", "Another structure of this formula, one from the Materials Project in space group P4/mmm, lies 35 meV per atom below the crystal."]}, "run_times": {"this_property": ["r²SCAN+rVV10 single point with electric field gradients (16 atoms, 72 k-points): 7 s on 16 vCPUs (AMD EPYC).", "r²SCAN+rVV10 single point (16 atoms, 72 k-points): 20 s on 16 vCPUs (Intel Xeon).", "Together these used 7.2 vCPU-minutes."]}}